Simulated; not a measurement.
{"formula": "NdAl3(BO3)4", "space_group": "C2/c", "property": "orbital make-up of the electronic states", "method": {"name": "r²SCAN, with Löwdin's projections of the states", "program": "our DFT code", "known_error": "In our tests on 61 crystals, our DFT code and VASP agreed within 0.05 eV on a centre and 1 point on a share nine times in ten, but another choice of orbitals often changes a share by 10 to 60% of itself, and typically moves a centre by 0.1 eV, or by 0.3 for an early metal's d and 0.7 for a metal's p."}, "notes": ["Our DFT code projects the states on free atoms' orbitals, made orthogonal by Löwdin's method, and our own script averages over energy, so counts and shares are approximate.", "A shell's centre is the mean energy of the middle 80% of its filled states, over all its element's atoms, and its marks are the means around their 10% and 90% points. Its count includes its share of the bonds, so a formally empty shell has one too.", "What a shell has below the lowest energy that is counted, as in the 2s bands of N, O and F, is left out, so its count can be short.", "Energies are from the valence-band top, and states are counted down to −12 eV. A shell may have gaps between its marks, so its centre is a mean and needn't be a level. Weight in a distant band can pull a mark far out, and the centre too.", "The shares of the highest filled and the lowest empty state are means over any states that are degenerate with them. Those within 0.3 eV can differ, since a flatter band nearby can outweigh that state.", "The rest of the states lies in shells that aren't named, such as most elements' outer s, or in no orbital, as between the atoms. Most metals' empty p shells aren't projected on, so their neighbours' counts and shares take in part of that weight.", "The d shell of Nd is wide enough to take in part of the neighbours' states, so its weight in the filled states can be too high.", "The remaining notes are on the crystal's structure and ground state.", "Nd is calculated as trivalent, with its 4f electrons held in the core, so their moment and levels are left out. Its PAW file is pslibrary's, regenerated with an added f projector that was set by agreement with VASP.", "The gap in r²SCAN is usually too narrow, but the 4f levels that are left out, above all Pr's and Tb's, can really lie inside a wide gap, and make the real one narrower still."], "structure": {"cell": {"a": 7.262, "b": 9.364, "c": 11.132, "beta": 103.38}, "sites": [["Nd", "4e", 0, 0.0374, 0.25], ["Al", "4e", 0, 0.5894, 0.25], ["Al", "8f", 0.0556, 0.2505, 0.5286], ["B", "8f", 0.1929, 0.3151, 0.2221], ["B", "8f", 0.2483, 0.4711, 0.9943], ["O", "8f", 0.0613, 0.2435, 0.1369], ["O", "8f", 0.0956, 0.099, 0.9387], ["O", "8f", 0.0951, 0.3978, 0.9256], ["O", "8f", 0.1602, 0.2628, 0.7053], ["O", "8f", 0.187, 0.4581, 0.2423], ["O", "8f", 0.2494, 0.1191, 0.4963]], "relaxed_in": "r²SCAN", "starting_structure": "a calculated one from the Materials Project"}, "values": {"filled_shells": {"Nd 5d": {"electrons_per_atom": 1.1, "centre_eV": -3.01, "lower_mark_eV": -6.1, "upper_mark_eV": -1.1}, "Al 3p": {"electrons_per_atom": 0.7, "centre_eV": -4.59, "lower_mark_eV": -7.1, "upper_mark_eV": -1.9}, "B 2p": {"electrons_per_atom": 1.0, "centre_eV": -4.74, "lower_mark_eV": -6.6, "upper_mark_eV": -2.5}, "O 2p": {"electrons_per_atom": 5.0, "centre_eV": -3.02, "lower_mark_eV": -6.6, "upper_mark_eV": -0.7}}, "shares_within_0.3_eV_of_the_valence_band_top_percent": {"O 2p": 96, "B 2p": 1, "Nd 5d": 1, "the rest": 1}, "shares_within_0.3_eV_of_the_conduction_band_bottom_percent": {"Nd 5d": 74, "B 2p": 13, "O 2p": 8, "Al 3p": 1, "the rest": 4}, "shares_of_the_highest_filled_state_percent": {"O 2p": 97, "B 2p": 1, "the rest": 2}, "shares_of_the_lowest_empty_state_percent": {"Nd 5d": 74, "B 2p": 14, "O 2p": 8, "Al 3p": 1, "the rest": 4}}, "ground_state": {"method": "r²SCAN", "program": "our DFT code", "energy_above_hull_meV_per_atom": 0, "magnetic_order_without_4f_moments": "none"}, "run_times": {"this_property": ["Our DFT code, r²SCAN single point with density of states (40 atoms, 75 k-points, 500-point k-mesh for the density of states): 66 s on 16 vCPUs (AMD EPYC)."]}}